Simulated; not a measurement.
{"series": "Permittivity and gap: perovskite SrMO₃ with 4 Hf for M in 8 formula units, with its cations in a quasi-random order, stress-free", "what_changes": "M", "about": "These values are gathered from the members' own records, and the series may have further members that aren't given here. A pair of members is compared in the methods that have both. The methods disagree on it if two put it in opposite orders, each by more than any stated margin, and it's otherwise too close to tell if one is within that margin. Signs are counted likewise. A percentage is null where the mean size is within the margin. Agreement between methods doesn't show that they're right.", "quantities": [{"quantity": "1000 over the mean static permittivity", "methods_and_checks": [{"for": ["Ti"], "about": "DFT in VASP at 0 K, in small ordered cells, from structures that the learned potential PET-MAD proposed. Each functional has its own relaxations. A ferroelectric cell's permittivity is that of one frozen domain. So a dopant or strain that makes it more polar can lower it here, and yet raise it at room temperature, by bringing the Curie point nearer. No such permittivity has a check against measurements. Of the checks against measurements that bear on such cells, r²SCAN+rVV10 passed 2 and missed 3, as the members' records say. It missed the check of changes with doping and alloying. A doped cell is one arrangement in one shape of cell, either of which can decide the sign of a change. Undoped SrTiO₃ is slightly ferroelectric here in r²SCAN+rVV10 and PBEsol, but not in the LDA, so a change that undoes this can raise its permittivity. The real crystal isn't polar even when cold, because of its ions' quantum motion, which is left out here."}, {"for": ["Zr"], "about": "DFT in VASP at 0 K, in small ordered cells, from structures that the learned potential PET-MAD proposed. Each functional has its own relaxations. A ferroelectric cell's permittivity is that of one frozen domain. So a dopant or strain that makes it more polar can lower it here, and yet raise it at room temperature, by bringing the Curie point nearer. No such permittivity has a check against measurements. Of the checks against measurements that bear on such cells, r²SCAN+rVV10 passed 2 and missed 1, as the members' records say. It missed the check of changes with doping and alloying. A doped cell is one arrangement in one shape of cell, either of which can decide the sign of a change."}], "members": [{"member": "Ti", "note": "As the cell repeats, its added Hf atoms form an endless network of sites under 4 Å apart. By formal charges, its ions' shifts give a polarisation in µC/cm² of 9 in r²SCAN+rVV10, 11.9 in PBEsol and 9.8 in the LDA. Its own record lists a doubt.", "r²SCAN+rVV10": 16.6, "PBEsol": 16.7, "LDA": 13.9}, {"member": "Zr", "note": "As the cell repeats, its added Hf atoms form an endless network of sites under 4 Å apart.", "r²SCAN+rVV10": 32.6, "PBEsol": 29.6, "LDA": 33.1}], "agreement": {"margin": 0.4, "all methods": {"on_each_member's_sign": {"agree": 2, "disagree": 0}, "on_each_pair's_order": {"agree": 1, "disagree": 0}}, "PBEsol against r²SCAN+rVV10": {"on_each_member's_sign": {"agree": 2, "disagree": 0}, "on_each_pair's_order": {"agree": 1, "disagree": 0}, "mean_difference": -1.45, "mean_absolute_difference_as_percent_of_the_mean_size": 6.3, "mean_absolute_difference_in_changes_between_members_as_percent_of_their_mean_size": 19.4}, "LDA against r²SCAN+rVV10": {"on_each_member's_sign": {"agree": 2, "disagree": 0}, "on_each_pair's_order": {"agree": 1, "disagree": 0}, "mean_difference": -1.1, "mean_absolute_difference_as_percent_of_the_mean_size": 6.5, "mean_absolute_difference_in_changes_between_members_as_percent_of_their_mean_size": 20.0}}}, {"quantity": "the permittivity between fields of ±1 MV/cm along the most polarisable axis", "methods_and_checks": [{"for": ["Ti"], "about": "DFT in VASP at 0 K, in small ordered cells, from structures that the learned potential PET-MAD proposed. Each functional has its own relaxations. Of the checks against measurements that bear on such cells, r²SCAN+rVV10 passed none and missed 1, as the members' records say. A doped cell is one arrangement in one shape of cell, either of which can decide the sign of a change."}, {"for": ["Zr"], "about": "DFT in VASP at 0 K, in small ordered cells, from structures that the learned potential PET-MAD proposed. Each functional has its own relaxations. For such cells it has no check against measurements. A doped cell is one arrangement in one shape of cell, either of which can decide the sign of a change."}], "members": [{"member": "Ti", "note": "As the cell repeats, its added Hf atoms form an endless network of sites under 4 Å apart. The field switches it in every functional. Its own record lists a doubt.", "r²SCAN+rVV10": 113.0, "PBEsol": 138.0, "LDA": 115.0}, {"member": "Zr", "note": "As the cell repeats, its added Hf atoms form an endless network of sites under 4 Å apart.", "r²SCAN+rVV10": 31.6, "PBEsol": 35.2, "LDA": 32.1}], "agreement": {"margin": 3.4, "all methods": {"on_each_member's_sign": {"agree": 2, "disagree": 0}, "on_each_pair's_order": {"agree": 1, "disagree": 0}}, "PBEsol against r²SCAN+rVV10": {"on_each_member's_sign": {"agree": 2, "disagree": 0}, "on_each_pair's_order": {"agree": 1, "disagree": 0}, "mean_difference": 14.3, "mean_absolute_difference_as_percent_of_the_mean_size": 19.8, "mean_absolute_difference_in_changes_between_members_as_percent_of_their_mean_size": 26.3}, "LDA against r²SCAN+rVV10": {"on_each_member's_sign": {"agree": 2, "disagree": 0}, "on_each_pair's_order": {"agree": 1, "disagree": 0}, "mean_difference": 1.25, "mean_absolute_difference_as_percent_of_the_mean_size": 1.7, "mean_absolute_difference_in_changes_between_members_as_percent_of_their_mean_size": 1.8}}}, {"quantity": "the gap, in eV", "methods_and_checks": ["DFT in VASP at 0 K, in small ordered cells, from structures that the learned potential PET-MAD proposed. Each functional has its own relaxations, but for the hybrids and any G₀W₀, which are on the r²SCAN+rVV10 structures. Of the checks against measurements that bear on such cells, HSE06 passed 1 and missed none, as the members' records say. A doped cell is one arrangement in one shape of cell, either of which can decide the sign of a change."], "members": [{"member": "Ti", "note": "As the cell repeats, its added Hf atoms form an endless network of sites under 4 Å apart. Its own record lists a doubt.", "r²SCAN+rVV10": 2.98, "PBEsol": 2.62, "LDA": 2.53, "HSE06": 4.13, "dielectric-dependent hybrid": 4.37}, {"member": "Zr", "note": "As the cell repeats, its added Hf atoms form an endless network of sites under 4 Å apart.", "r²SCAN+rVV10": 4.48, "PBEsol": 3.94, "LDA": 3.93, "HSE06": 5.55, "dielectric-dependent hybrid": 6.03}], "agreement": {"margin": 0.02, "all methods": {"on_each_member's_sign": {"agree": 2, "disagree": 0}, "on_each_pair's_order": {"agree": 1, "disagree": 0}}, "PBEsol against r²SCAN+rVV10": {"on_each_member's_sign": {"agree": 2, "disagree": 0}, "on_each_pair's_order": {"agree": 1, "disagree": 0}, "mean_difference": -0.45, "mean_absolute_difference_as_percent_of_the_mean_size": 12.1, "mean_absolute_difference_in_changes_between_members_as_percent_of_their_mean_size": 12.0}, "LDA against r²SCAN+rVV10": {"on_each_member's_sign": {"agree": 2, "disagree": 0}, "on_each_pair's_order": {"agree": 1, "disagree": 0}, "mean_difference": -0.5, "mean_absolute_difference_as_percent_of_the_mean_size": 13.4, "mean_absolute_difference_in_changes_between_members_as_percent_of_their_mean_size": 6.7}, "HSE06 against r²SCAN+rVV10": {"on_each_member's_sign": {"agree": 2, "disagree": 0}, "on_each_pair's_order": {"agree": 1, "disagree": 0}, "mean_difference": 1.11, "mean_absolute_difference_as_percent_of_the_mean_size": 29.8, "mean_absolute_difference_in_changes_between_members_as_percent_of_their_mean_size": 5.3}, "dielectric-dependent hybrid against r²SCAN+rVV10": {"on_each_member's_sign": {"agree": 2, "disagree": 0}, "on_each_pair's_order": {"agree": 1, "disagree": 0}, "mean_difference": 1.47, "mean_absolute_difference_as_percent_of_the_mean_size": 39.4, "mean_absolute_difference_in_changes_between_members_as_percent_of_their_mean_size": 10.7}}}]}